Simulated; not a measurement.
{"formula": "CuAlCOCl4", "space_group": "P-1", "property": "Bader charges", "method": {"name": "r²SCAN+rVV10, with Bader's analysis of the density", "program": "our DFT code", "known_error": "In our tests on over 100 crystals, our DFT code's and VASP's mean charges of an element differed by 0.01 e in the median, and by about 0.3 e at most, in perchlorates, where our DFT code's match a calculation with all the electrons."}, "notes": ["A Bader charge is not an oxidation state: in a salt it's usually smaller, and in an alloy it also counts how the atoms share the space.", "Our own script averages the atoms' charges, and gives any maximum of the density on a bond between two like atoms of a non-metal or metalloid to those atoms.", "The remaining notes are on the crystal's structure and ground state.", "r²SCAN binds monovalent Cu in halides too weakly against divalent Cu and the metal, by 0.3 to 0.5 eV for each Cu atom in our tests against measurement. So it makes the real CuCl, CuBr and CuI unstable, and halides with less Cu too stable.", "r²SCAN+rVV10 puts Cu's and Ag's filled d levels too high, so such a compound's gap is typically 1 to 2 eV too narrow, and can close."], "caution": "The crystal's structure or ground state is in some doubt; see the notes after the results.", "structure": {"cell": {"a": 6.889, "b": 6.664, "c": 8.443, "alpha": 69.93, "beta": 84.7, "gamma": 86.1}, "sites": [["Cu", "2i", 0.2421, 0.0266, 0.2256], ["Al", "2i", 0.2497, 0.214, 0.7612], ["C", "2i", 0.2639, 0.294, 0.2265], ["O", "2i", 0.2859, 0.4562, 0.2359], ["Cl", "2i", 0.0195, 0.1814, 0.6139], ["Cl", "2i", 0.211, 0.4964, 0.8212], ["Cl", "2i", 0.2569, 0.9266, 0.9846], ["Cl", "2i", 0.4824, 0.7912, 0.3926]], "relaxed_in": "r²SCAN+rVV10", "starting_structure": "a calculated one from the Materials Cloud three-dimensional crystals database, as copied in the data set Massive Atomic Diversity"}, "values": {"mean_charges_e": {"Cu": 0.74, "Al": 2.46, "C": 1.09, "O": -1.17, "Cl": -0.78}, "mean_basin_volumes_Å3": {"Cu": 14.3, "Al": 4.6, "C": 11.9, "O": 18.8, "Cl": 32.5}}, "ground_state": {"method": "r²SCAN+rVV10", "program": "our DFT code", "energy_above_hull_meV_per_atom": 134, "magnetic_order": "none"}, "notes_on_the_results": {"notes": ["The remaining notes are on the crystal's structure and ground state.", "The crystal's relaxation moved far from the starting structure."]}, "run_times": {"this_property": ["Our DFT code, r²SCAN+rVV10 single point with Bader charges (16 atoms, 120 k-points): 20 s on 16 vCPUs (AMD EPYC)."]}}